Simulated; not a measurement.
{"material": "amorphous SiO₂/largely crystalline HfO₂ with an oxide layer of 75% Sr and 25% Ba", "family": "dipole layers between amorphous silica and largely crystalline hafnia", "design": {"dopant": "Ba", "codopant": "Sr", "share": 75}, "added_cations_1e14_per_cm2": {"Ba": 1.81, "Sr": 5.44}, "method": "Learned potentials made this structure. NEP89 quenched the two films, and PET-MAD relaxed them, and then, with every mass set to 25 u, melted the middle of the stack at 5000 K, held it at 3200 K for 4.5 ps, cooled it to 1400 K in 9 ps and then to 100 K, and relaxed it. r²SCAN at 500 eV (PAW, Γ point, dipole correction) then relaxed it for up to 12 steps, towards 0.12 eV/Å. Atoms tagged 0 stayed where the potentials put them, and those tagged 2 moved as one body. The undoped stacks' and crystalline oxides' values were calculated beforehand in the DFT code, with the same PAW files. A threshold shift is the vacuum step of a blank, which is the same stack with a layer of HfO₂, less this stack's.", "check_against_measurements": "This method missed its check: for six elements, differences between mean shifts were 0.32 V off, where 0.25 was allowed and predicting no change gives 0.44. That supports a large change's direction, and not its size. The other quantities are unchecked. No measured shift was compared for Ba. Measured with Sr alone, in other stacks: the most negative of five caps of unknown dose (Kirsch et al., Applied Physics Letters, 2008), whose shifts were 0.25 to 0.6 V in size (Sivasubramani et al., VLSI Symposium 2007).", "limits": "There is no silicon channel, gate metal or fixed charge, and the layer was put at the interface by hand. The potentials have no explicit long-range electrostatics. PET-MAD's energies favour large dipoles more than r²SCAN's do, so it probably exaggerates differences between layers. The slab's free faces can set its gap. The melt's height is fixed by an assumed volume for each oxide, which the added thickness mostly repeats.", "note": "This is one small glass. Its step scatters from glass to glass by 0.6 to 1.2 V, depending on the layer, so only the mean of many is a prediction. A state's shares are as the DFT code divides it among the atoms, and another division would give other shares.", "zero_of_the_shifts": "The blank only adds HfO₂ to HfO₂, which should shift nothing, yet its vacuum step lies 0.26 ± 0.05 V from that of the stack with no layer, for an unknown cause. So the zero of these shifts is unsure by about that much, and those from the blank were mostly more negative than the measured ones.", "threshold_shift_of_all_cells_V": {"mean": -1.08, "standard_error": 0.088, "cells": 127, "mean_from_the_stack_with_no_layer": -0.823}, "r2SCAN": {"vacuum_step_hafnia_less_silica_eV": -1.228, "slab_gap_eV": 3.597, "highest_filled_state_shares": {"Si": 0.05, "O": 0.94, "Hf": 0.0, "Sr": 0.0, "Ba": 0.01}, "lowest_empty_state_shares": {"Si": 0.05, "O": 0.57, "Hf": 0.17, "Sr": 0.16, "Ba": 0.04}, "threshold_shift_V": -0.689, "largest_force_left_eV_per_angstrom": 0.053, "dopants": {"Ba": {"effective_coordination_number": 6.48, "oxygen_bond_angstrom": 2.798, "share_of_its_oxygens_on_Si": 0.62, "share_of_its_oxygens_on_Hf": 0.5}, "Sr": {"effective_coordination_number": 4.87, "oxygen_bond_angstrom": 2.551, "share_of_its_oxygens_on_Si": 0.67, "share_of_its_oxygens_on_Hf": 0.52}}, "Si_O_Si_bridges": 40, "oxygens_on_one_Si": 16, "O_O_bonds": 0}, "structure_from_the_learned_potentials": {"cell_angstrom": [10.5, 10.5, 29.0], "elements": "Si Si O O Si O Si O O O O O Si O O O Si O O O O Si O O Si O O O O O Si O O O O O O Si O O Si O O O Si O O O O O O Si O Si O O O Si O Si Si O Si Si Si Si Si O Si O Si O O O O Hf O Hf O O Hf O O Hf Hf Hf O Hf Hf O Hf O O O O O O O O Hf Hf O O O Hf Hf O Hf O O O O O Hf O O Hf Hf O O O Hf O O O O O Hf O O O Hf Hf O O O O Hf Hf Hf O O O O O Sr Ba O O O O Sr Ba Sr Sr Sr Sr O O O", "tags": "1110110010101001010011110011100110001110111001110010000001111010000001102221222211111211211112222121222122122211211222111121112111222122112121211111111111111111", "positions_angstrom": [[10.5, 9.553, 9.161], [10.101, 8.042, 15.12], [9.511, 8.232, 9.57], [8.092, 8.083, 7.627], [0.026, 2.016, 8.672], [0.325, 9.346, 14.414], [3.524, 4.917, 7.652], [3.116, 3.634, 6.708], [2.741, 1.078, 10.28], [4.098, 6.416, 5.16], [6.336, 3.94, 13.839], [0.769, 2.7, 5.731], [1.283, 0.924, 10.998], [2.774, 8.664, 6.13], [2.64, 6.227, 7.293], [7.98, 3.032, 11.943], [5.498, 5.743, 5.793], [0.295, 2.162, 10.348], [1.29, 6.825, 5.205], [4.812, 10.078, 5.724], [6.02, 1.253, 11.826], [4.211, 4.871, 10.784], [7.764, 10.107, 14.015], [5.04, 1.742, 9.028], [6.309, 0.128, 5.919], [5.06, 5.32, 7.299], [4.716, 9.948, 10.389], [3.213, 4.148, 11.834], [3.547, 4.539, 9.25], [6.863, 2.955, 7.362], [2.055, 2.389, 6.688], [7.862, 5.695, 12.381], [1.229, 9.012, 8.389], [10.346, 6.828, 7.546], [1.585, 2.335, 8.246], [8.13, 5.674, 8.64], [8.434, 0.309, 11.614], [2.966, 10.098, 16.423], [6.4, 9.107, 12.039], [6.619, 6.899, 5.737], [7.532, 1.616, 11.264], [9.941, 0.5, 8.524], [8.715, 8.155, 12.21], [3.594, 10.123, 8.16], [2.75, 7.057, 5.9], [10.384, 5.978, 11.638], [4.362, 6.461, 10.728], [3.285, 0.936, 15.486], [6.418, 1.572, 5.159], [9.166, 7.465, 5.305], [4.169, 10.449, 13.024], [3.431, 10.082, 6.553], [10.021, 4.987, 5.794], [7.791, 7.989, 6.019], [2.642, 0.963, 6.189], [6.151, 4.342, 5.185], [6.517, 0.387, 7.504], [5.254, 10.264, 11.88], [0.531, 10.037, 10.678], [4.0, 0.538, 9.405], [6.968, 4.289, 12.424], [9.66, 3.036, 7.715], [9.266, 6.64, 12.559], [9.029, 7.041, 8.466], [10.364, 6.546, 5.935], [6.956, 3.012, 5.729], [6.589, 1.735, 8.389], [8.534, 3.008, 5.332], [9.867, 3.431, 6.14], [7.579, 1.778, 9.654], [7.934, 9.544, 12.555], [7.341, 9.453, 5.466], [6.015, 7.435, 23.834], [8.407, 9.184, 21.827], [3.208, 0.434, 23.782], [8.375, 5.618, 19.71], [5.686, 2.184, 22.023], [9.824, 0.431, 22.312], [6.014, 0.435, 23.835], [3.158, 9.185, 21.825], [2.198, 9.725, 13.593], [1.659, 8.548, 18.945], [10.231, 1.699, 18.276], [3.347, 9.254, 19.717], [0.054, 3.903, 17.84], [7.159, 9.184, 23.412], [0.747, 3.249, 16.082], [8.646, 2.218, 19.519], [4.573, 7.434, 22.308], [3.998, 9.772, 17.673], [0.278, 7.189, 18.17], [4.519, 0.453, 20.117], [6.545, 0.991, 16.447], [5.686, 5.684, 22.022], [3.157, 2.185, 21.825], [0.766, 0.431, 23.838], [3.157, 5.688, 21.826], [4.238, 2.137, 17.908], [8.456, 3.935, 23.786], [2.612, 2.557, 16.572], [1.911, 5.681, 23.413], [6.015, 3.935, 23.836], [0.436, 9.183, 22.025], [8.579, 3.27, 17.659], [7.16, 5.684, 23.413], [1.91, 2.182, 23.413], [0.671, 7.448, 16.22], [7.16, 2.183, 23.413], [0.765, 3.932, 23.841], [3.206, 3.934, 23.781], [4.338, 7.549, 20.138], [3.047, 8.877, 15.37], [8.407, 2.185, 21.828], [5.196, 5.77, 19.45], [9.372, 0.306, 20.184], [3.207, 7.435, 23.784], [9.823, 7.432, 22.313], [4.574, 3.935, 22.308], [1.537, 0.133, 17.022], [9.656, 3.937, 20.1], [6.792, 4.56, 19.295], [3.284, 2.272, 19.717], [0.435, 5.682, 22.026], [1.396, 5.563, 18.008], [4.295, 3.993, 20.17], [7.023, 7.136, 19.715], [0.434, 2.182, 22.028], [5.729, 0.643, 18.178], [3.58, 3.842, 15.546], [9.609, 9.05, 18.269], [0.767, 7.432, 23.838], [1.912, 9.181, 23.412], [9.823, 3.932, 22.314], [9.646, 7.337, 20.142], [8.456, 7.434, 23.787], [8.456, 0.433, 23.785], [6.802, 1.77, 19.31], [8.172, 8.867, 19.694], [4.574, 0.436, 22.31], [0.494, 10.452, 18.811], [5.685, 9.185, 22.022], [6.791, 9.473, 18.434], [8.407, 5.686, 21.828], [1.904, 3.027, 18.506], [1.48, 1.127, 12.587], [6.624, 6.946, 10.283], [1.95, 7.355, 10.161], [4.872, 5.811, 17.578], [8.745, 8.443, 15.837], [9.834, 6.761, 14.08], [2.28, 8.317, 12.463], [4.354, 2.545, 13.502], [9.253, 0.901, 15.686], [0.832, 3.884, 12.14], [6.558, 9.05, 15.818], [2.902, 6.181, 16.174], [6.278, 3.739, 16.821], [2.044, 0.498, 19.907], [5.813, 4.403, 11.2], [9.342, 5.752, 17.96]]}, "structure_after_r2SCAN": {"cell_angstrom": [10.5, 10.5, 29.0], "elements": "Si Si O O Si O Si O O O O O Si O O O Si O O O O Si O O Si O O O O O Si O O O O O O Si O O Si O O O Si O O O O O O Si O Si O O O Si O Si Si O Si Si Si Si Si O Si O Si O O O O Hf O Hf O O Hf O O Hf Hf Hf O Hf Hf O Hf O O O O O O O O Hf Hf O O O Hf Hf O Hf O O O O O Hf O O Hf Hf O O O Hf O O O O O Hf O O O Hf Hf O O O O Hf Hf Hf O O O O O Sr Ba O O O O Sr Ba Sr Sr Sr Sr O O O", "tags": "1110110010101001010011110011100110001110111001110010000001111010000001102221222211111211211112222121222122122211211222111121112111222122112121211111111111111111", "positions_angstrom": [[10.526, 9.546, 9.169], [9.99, 7.956, 14.936], [9.528, 8.232, 9.56], [8.092, 8.083, 7.627], [0.028, 2.015, 8.67], [0.176, 9.266, 14.2], [3.524, 4.917, 7.652], [3.116, 3.634, 6.708], [2.769, 1.088, 10.281], [4.098, 6.416, 5.16], [6.265, 3.865, 13.821], [0.769, 2.7, 5.731], [1.297, 0.953, 10.968], [2.774, 8.664, 6.13], [2.64, 6.227, 7.293], [7.939, 2.92, 11.977], [5.498, 5.743, 5.793], [0.296, 2.173, 10.339], [1.29, 6.825, 5.205], [4.812, 10.078, 5.724], [6.002, 1.145, 11.8], [4.17, 4.802, 10.791], [7.68, 10.076, 13.906], [5.044, 1.744, 9.028], [6.309, 0.128, 5.919], [5.06, 5.32, 7.299], [4.728, 9.901, 10.325], [3.155, 4.077, 11.814], [3.526, 4.528, 9.237], [6.863, 2.955, 7.362], [2.055, 2.389, 6.688], [7.794, 5.593, 12.339], [1.251, 8.987, 8.4], [10.346, 6.828, 7.546], [1.585, 2.335, 8.246], [8.13, 5.674, 8.64], [8.408, 0.195, 11.518], [2.785, 10.091, 16.239], [6.368, 8.99, 11.976], [6.619, 6.899, 5.737], [7.511, 1.522, 11.247], [9.968, 0.49, 8.517], [8.664, 8.046, 12.155], [3.594, 10.123, 8.16], [2.75, 7.057, 5.9], [10.293, 5.867, 11.488], [4.335, 6.388, 10.778], [3.119, 0.913, 15.296], [6.418, 1.572, 5.159], [9.166, 7.465, 5.305], [4.11, 10.304, 12.943], [3.431, 10.082, 6.553], [10.021, 4.987, 5.794], [7.791, 7.989, 6.019], [2.642, 0.963, 6.189], [6.151, 4.342, 5.185], [6.517, 0.387, 7.504], [5.231, 10.157, 11.834], [0.563, 10.049, 10.675], [4.013, 0.532, 9.398], [6.909, 4.185, 12.404], [9.66, 3.036, 7.715], [9.212, 6.521, 12.454], [9.029, 7.041, 8.466], [10.364, 6.546, 5.935], [6.956, 3.012, 5.729], [6.589, 1.735, 8.389], [8.534, 3.008, 5.332], [9.867, 3.431, 6.14], [7.581, 1.768, 9.648], [7.901, 9.446, 12.482], [7.341, 9.453, 5.466], [5.843, 7.452, 23.61], [8.235, 9.201, 21.603], [3.035, 0.452, 23.558], [8.209, 5.633, 19.49], [5.514, 2.202, 21.799], [9.652, 0.448, 22.088], [5.842, 0.453, 23.61], [2.986, 9.203, 21.601], [2.078, 9.615, 13.438], [1.489, 8.556, 18.774], [10.088, 1.717, 18.095], [3.187, 9.265, 19.512], [-0.1, 3.903, 17.623], [6.987, 9.201, 23.188], [0.569, 3.223, 15.858], [8.476, 2.233, 19.3], [4.401, 7.452, 22.083], [3.818, 9.783, 17.483], [0.135, 7.183, 17.989], [4.368, 0.466, 19.896], [6.358, 0.997, 16.209], [5.514, 5.701, 21.798], [2.985, 2.203, 21.601], [0.593, 0.449, 23.614], [2.985, 5.705, 21.601], [4.068, 2.135, 17.678], [8.283, 3.953, 23.562], [2.442, 2.542, 16.364], [1.739, 5.699, 23.188], [5.842, 3.953, 23.612], [0.264, 9.201, 21.8], [8.424, 3.25, 17.433], [6.988, 5.701, 23.188], [1.738, 2.2, 23.188], [0.572, 7.473, 16.064], [6.988, 2.201, 23.189], [0.593, 3.95, 23.616], [3.034, 3.952, 23.556], [4.181, 7.562, 19.916], [2.886, 8.842, 15.218], [8.235, 2.203, 21.604], [5.051, 5.789, 19.226], [9.199, 0.306, 19.962], [3.035, 7.452, 23.559], [9.651, 7.45, 22.088], [4.402, 3.953, 22.084], [1.349, 0.123, 16.813], [9.491, 3.953, 19.882], [6.641, 4.562, 19.066], [3.129, 2.296, 19.493], [0.263, 5.7, 21.802], [1.252, 5.564, 17.8], [4.137, 4.012, 19.941], [6.861, 7.151, 19.488], [0.262, 2.2, 21.803], [5.56, 0.643, 17.941], [3.389, 3.822, 15.322], [9.44, 9.064, 18.023], [0.595, 7.45, 23.613], [1.74, 9.199, 23.187], [9.651, 3.95, 22.089], [9.479, 7.361, 19.918], [8.284, 7.452, 23.563], [8.284, 0.45, 23.561], [6.644, 1.758, 19.066], [8.014, 8.889, 19.455], [4.402, 0.453, 22.085], [0.334, 10.455, 18.622], [5.513, 9.203, 21.798], [6.633, 9.471, 18.18], [8.235, 5.704, 21.603], [1.746, 3.043, 18.289], [1.483, 1.132, 12.56], [6.568, 6.852, 10.245], [1.876, 7.2, 10.085], [4.732, 5.839, 17.353], [8.58, 8.252, 15.593], [9.849, 6.609, 13.947], [2.208, 8.151, 12.382], [4.27, 2.403, 13.408], [9.112, 0.894, 15.57], [0.797, 3.857, 12.241], [6.417, 8.97, 15.637], [2.77, 6.185, 15.959], [6.158, 3.736, 16.572], [1.892, 0.514, 19.688], [5.76, 4.281, 11.181], [9.197, 5.747, 17.755]]}, "run_times": ["melt and quench of 2 cells with the learned potential PET-MAD, 64 runs (160 atoms): 2,636 to 7,212 s each on 4 vCPUs (AMD EPYC, Intel Xeon).", "r²SCAN relaxation, 127 runs (160 atoms): 93 to 1,221 s each on 16 vCPUs (AMD EPYC, Intel Xeon).", "HSE06 single point, 4 runs (160 atoms): 686 to 1,504 s each on 16 vCPUs (AMD EPYC, Intel Xeon)."]}